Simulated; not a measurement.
{"formula": "Y4CuTe2Se", "space_group": "P2/m", "property": "Bader charges", "method": {"name": "r²SCAN+rVV10, with Bader's analysis of the density", "program": "our DFT code", "known_error": "In our tests on over 100 crystals, our DFT code's and VASP's mean charges of an element differed by 0.01 e in the median, and by about 0.3 e at most, in perchlorates, where our DFT code's match a calculation with all the electrons."}, "notes": ["Sites are numbered by element in the order of the structure's list, and are given only where an element's atoms differ by 0.05 e or more.", "A Bader charge is not an oxidation state: in a salt it's usually smaller, and in an alloy it also counts how the atoms share the space.", "Our own script averages the atoms' charges, and gives any maximum of the density on a bond between two like atoms of a non-metal or metalloid to those atoms.", "Electrons between the atoms, as in an electride, count as an atom's unless the density has a maximum there.", "The values leave out spin–orbit coupling."], "values": {"mean_charges_e": {"Y": 1.66, "Cu": -2.1, "Te": -1.46, "Se": -1.6}, "charges_of_unlike_sites_e": {"Te1": -1.51, "Te2": -1.42}, "mean_basin_volumes_Å3": {"Y": 16.9, "Cu": 31.7, "Te": 39.6, "Se": 32.0}}, "structure": {"cell": {"a": 7.359, "b": 4.076, "c": 7.387, "beta": 108.15}, "sites": [["Y", "2m", 0.2498, 0, 0.7775], ["Y", "2n", 0.2284, 0.5, 0.217], ["Cu", "1a", 0, 0, 0], ["Te", "1f", 0, 0.5, 0.5], ["Te", "1g", 0.5, 0, 0.5], ["Se", "1e", 0.5, 0.5, 0]], "relaxed_in": "r²SCAN+rVV10", "starting_structure": "a calculated one from the Alexandria database"}, "ground_state": {"method": "r²SCAN+rVV10", "program": "our DFT code", "energy_above_hull_meV_per_atom": 31, "magnetic_order": "none"}, "run_times": {"this_property": ["Our DFT code, r²SCAN+rVV10 single point with Bader charges (8 atoms, 420 k-points): 17 s on 16 vCPUs (AMD EPYC)."]}}